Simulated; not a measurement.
{"formula": "Ni2MnGa", "space_group": "I4/mmm", "property": "magnetic ground state among collinear orders", "method": {"name": "r²SCAN", "program": "dft", "known_error": "On metals of V to Ni other than oxides and halides in our tests, it told rightly whether a magnet has a net moment or is an antiferromagnet in 82 of 96, made strong magnets' net moments 14% too large on average, and gave moments to 13 of 22 that have no magnetic order."}, "notes": ["The moments are spins alone, and a site's is that within a sphere whose radius is about 0.4 of its atom's shortest bond.", "Moments that are too large can reverse the polarisation's sign, as they do in iron.", "In our tests r²SCAN made most magnetic metals' net moments too large, a few by over half. A weak moment can be several times too large, and even a large one may not be real."], "caution": "Some of these results are doubtful; see the notes after them.", "values": {"magnetic_order": "ferromagnetic", "kind_of_order_is_decided_in_this_method": true, "net_moment_μB_per_formula_unit": 4.73, "magnetisation_T": 1.15, "site_moments_μB": {"Ni": 0.59, "Mn": 3.62, "Ga": -0.04}, "spin_polarisation_at_fermi_level_percent": -2, "list_of_orders": [{"order": "parallel spins", "energy_meV_per_magnetic_atom": 0}, {"order": "spins opposed in none of the Mn–Mn pairs at 3.89 Å, half at 4.19 Å and all at 6.33 Å", "energy_meV_per_magnetic_atom": 34}, {"order": "spins opposed in half of the Mn–Mn pairs at 3.89 Å, 1/4 at 4.19 Å and none at 6.33 Å", "energy_meV_per_magnetic_atom": 51}, {"order": "spins opposed in half of the Mn–Mn pairs at 3.89 Å, half at 4.19 Å and all at 6.33 Å", "energy_meV_per_magnetic_atom": 60}, {"order": "spins opposed in all of the Mn–Mn pairs at 3.89 Å, half at 4.19 Å and none at 6.33 Å", "energy_meV_per_magnetic_atom": 74}]}, "measured": ["Measured on Ni2MnGa (phase not stated): ordered moment 0.36 μB (for Ni, 100 K, polarised neutron diffraction).", "Measured on Ni2MnGa (phase not stated): ordered moment 2.8 μB (for Mn, 100 K, polarised neutron diffraction).", "Measured on Ni2MnGa (tetragonal martensite): ordered moment 0.36 μB (for Ni, extrapolated to 0 K by fit, polarised neutron scattering).", "Measured on Ni2MnGa (tetragonal martensite): ordered moment 2.83 μB (for Mn, extrapolated to 0 K by fit, polarised neutron scattering).", "Measured on Ni2MnGa (L2_1, Fm-3m): ordered moment 0.24 μB (for Ni, extrapolated to 0 K, polarised neutron scattering).", "Measured on Ni2MnGa (Fm-3m): ordered moment 2.27 μB (for Mn, 230 K, Mn on Mn site).", "Measured on Ni2MnGa (Heusler, Fm-3m): saturation magnetisation 0.603 T (290 K).", "Measured on Ni2MnGa (14M martensite): saturation magnetisation 0.603 T (nominal composition).", "Measured on Ni2MnGa (L21, Fm-3m): saturation moment per atom 1.04 μB (spontaneous magnetisation at 4.2 or 5 K).", "Measured on Ni2MnGa (Fm-3m): saturation moment per atom 1.04 μB."], "structure": {"cell": {"a": 3.88, "c": 6.371}, "sites": [["Ni", "4d", 0, 0.5, 0.25], ["Mn", "2a", 0, 0, 0], ["Ga", "2b", 0, 0, 0.5]], "relaxed_in": "r²SCAN", "starting_structure": "a calculated one from the Materials Project"}, "ground_state": {"method": "r²SCAN", "program": "dft", "energy_above_hull_meV_per_atom": 0}, "notes_on_the_results": {"notes": ["By their coarse meshes of k-points, the list's energies can be several meV off.", "The polarisation is averaged over about 0.1 eV, and is negative since it favours the minority spin.", "This is the lowest state found from nine collinear starts. The list's distances and energies, per Ni or Mn atom, are from rougher runs with fewer k-points, on the structure relaxed from parallel spins. One opposed order ends in a cell of another shape, which differs from this one by a strain of up to 10%, and lies 55 meV per Ni or Mn atom above this state. That isn't a coupling of the spins. An order that turns over less often, as with two layers up and two down, lies closer to parallel spins, at +34 meV per Ni or Mn atom in the rougher runs, but isn't counted as the best other state. The list leaves out further states, from +71 up."]}}